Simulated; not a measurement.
{"formula": "Mn3PdN", "space_group": "Pm-3m", "property": "surface energy and work function", "of": {"face": "(1 1 0)", "terminations": ["MnPdN, with 2 Mn at 1.42 Å beneath it as cut", "2 Mn, with MnPdN at 1.42 Å beneath it as cut"]}, "method": {"name": "r²SCAN on a slab", "program": "dft", "known_error": "In our r²SCAN tests on four faces of Fe and Ni, work functions were 0.25 to 1.0 eV too low, and Fe's mean surface energy matched measurement; other magnets' are untested."}, "notes": ["The slab was started in the crystal's magnetic order, and no other was tried at the face.", "The surface stress is rough: in our test on one face of a metal, it went from 0.8 to 1.9 N/m with the mesh and the thickness.", "The moments are sizes, for each element's outermost atoms, however deep those lie. Each is within a sphere whose radius is about 0.4 of its atom's shortest bond, so a change in that bond at the face changes the value by that alone.", "The cut breaks 26.9 Mn–Mn (2.77 to 2.84 Å), 26.9 Mn–Pd (2.77 to 2.84 Å) and 9.0 Mn–N (2.00 Å) bonds per nm², for the two new faces together.", "The slab's two sides differ, so its energy and stress are their means, and any pair of numbers is in the order of the terminations.", "The slab is bare and stoichiometric. A learned potential (PET-OMat) chose its cut and starting positions, from which r²SCAN relaxed it, with its middle held. A reconstruction may have been missed, and no other thickness was tried.", "The remaining notes are on the crystal's structure and ground state.", "r²SCAN can give a metal moments that are too large, or that the real one lacks, and can choose the wrong order.", "r²SCAN's large moments on Mn made several metals' volumes over 5% too large in our tests."], "caution": "The crystal's structure or ground state is in some doubt; see the notes after the results.", "structure": {"cell": {"a": 3.98}, "sites": [["Mn", "3c", 0, 0.5, 0.5], ["Pd", "1a", 0, 0, 0], ["N", "1b", 0.5, 0.5, 0.5]], "relaxed_in": "r²SCAN", "starting_structure": "a measured one from the Crystallography Open Database", "slab": {"atoms": 40, "thickness_A": 11.3, "surface_cell": {"a": 5.66, "b": 7.87, "gamma": 90.0}}}, "values": {"mean_surface_energy_J_per_m2": 1.71, "work_function_eV": [4.09, 3.86], "mean_tensile_surface_stress_averaged_over_directions_N_per_m": 1.3, "outer_atoms_move_out_from_slab_middle_A": [{"Mn": 0.08, "Pd": -0.23, "N": -0.06}, {"Mn": -0.06}], "moment_within_spheres_of_topmost_atoms_μB": [{"Mn": 3.44}, {"Mn": 3.73}], "their_moment_within_spheres_in_the_crystal_μB": [{"Mn": 3.14}, {"Mn": 3.32}]}, "ground_state": {"method": "r²SCAN", "program": "dft", "energy_above_hull_meV_per_atom": 0, "magnetic_order": "antiferromagnetic"}, "notes_on_the_results": {"notes": ["Another cut of this face gives 1.82 J/m².", "The remaining notes are on the crystal's structure and ground state.", "In its magnetic order, a distortion strains the crystal by up to 1.2% and shifts atoms by up to 0.05 Å, which is averaged out in the structure that is given."]}, "run_times": {"this_property": ["The learned potential PET-OMat, first guess at the structure, which DFT may not use (10 atoms): 10 s on 4 vCPUs (AMD EPYC).", "The learned potential PET-OMat, screening and relaxations of candidate slabs, 3 runs (at most 96 atoms): from 33 s (1 face) to 2.2 min (7 faces) on 16 vCPUs (AMD EPYC), summing to 3.5 min.", "r²SCAN relaxation in a fixed cell, 5 runs (spin-polarised, cell with vacuum, 5 steps): from 36 s (20 atoms, 81 k-points) to 3.7 min (50 atoms, 28 k-points) on 16 vCPUs (AMD EPYC), summing to 13 min.", "r²SCAN single point, 8 runs (spin-polarised): from 22 s (10 atoms, 1,764 k-points) to 4.6 min (50 atoms, 60 k-points, cell with vacuum) on 16 vCPUs (AMD EPYC), summing to 17 min.", "Together these used 8.9 vCPU-hours.", "These runs were for 5 cuts of its faces together."]}}